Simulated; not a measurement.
{"formula": "CaS3O10", "space_group": "P2_1/c", "property": "elastic stiffness", "method": {"name": "r²SCAN, from the stresses under strains of about 1% with the atoms relaxed, at 0 K", "program": "dft", "known_error": "In our tests of r²SCAN on semiconductors and insulators without moments, the bulk modulus was typically 6% from the measured one (167 crystals), and the shear modulus 4%, mostly too high (57)."}, "notes": ["The constants are the independent ones, in Voigt's notation, with x along a and y in the plane of a and b.", "The first three moduli are a polycrystal's, as Hill's means of Reuss's and Voigt's bounds, and they give the sound speeds and the Debye temperature. The hydrostatic bulk modulus is a single crystal's, in the limit of zero pressure. The minimum conductivity is Cahill's estimate of what vibrations alone would carry in the same solid fully disordered, at high temperature, and isn't the crystal's.", "An elastically stable crystal can still have unstable vibrations.", "The remaining notes are on the crystal's structure and ground state.", "The gap in r²SCAN is typically 20 to 30% too narrow, by our tests."], "structure": {"cell": {"a": 8.425, "b": 9.075, "c": 12.935, "beta": 128.83}, "sites": [["Ca", "4e", 0.2259, 0.2253, 0.0228], ["S", "4e", 0.0556, 0.0763, 0.2128], ["S", "4e", 0.2961, 0.612, 0.1388], ["S", "4e", 0.3533, 0.6645, 0.502], ["O", "4e", 0.0078, 0.5759, 0.6728], ["O", "4e", 0.0918, 0.6552, 0.0795], ["O", "4e", 0.1182, 0.1609, 0.1497], ["O", "4e", 0.1646, 0.1045, 0.3511], ["O", "4e", 0.1784, 0.6497, 0.3488], ["O", "4e", 0.3196, 0.5644, 0.5716], ["O", "4e", 0.328, 0.0423, 0.6338], ["O", "4e", 0.3299, 0.6721, 0.0273], ["O", "4e", 0.4526, 0.6863, 0.26], ["O", "4e", 0.4608, 0.1578, 0.9793]], "relaxed_in": "r²SCAN", "starting_structure": "a calculated one from the Materials Project"}, "values": {"bulk_modulus_GPa": 31.2, "shear_modulus_GPa": 19.5, "young_modulus_GPa": 48.4, "poisson_ratio": 0.24, "elastically_stable": true, "elastic_constants_GPa": {"C11": 61.4, "C12": 22.9, "C13": 10.1, "C22": 55.7, "C23": 22.3, "C33": 55.5, "C44": 27.8, "C55": 20.9, "C66": 14.0, "C15": -3.3, "C25": -2.4, "C35": -1.0, "C46": 3.0}, "density_g_per_cm3": 2.55, "hydrostatic_bulk_modulus_GPa": 31.0, "bulk_modulus_bounds_GPa": [31.0, 31.5], "shear_modulus_bounds_GPa": [18.7, 20.4], "universal_anisotropy_index": 0.47, "bulk_over_shear_modulus": 1.6, "young_moduli_along_x_y_z_GPa": [51.7, 40.7, 46.6], "linear_compressibilities_along_x_y_z_per_TPa": [11.2, 8.41, 12.7], "longitudinal_sound_speed_km_per_s": 4.73, "transverse_sound_speed_km_per_s": 2.76, "mean_sound_speed_km_per_s": 3.06, "debye_temperature_K": 381, "minimum_lattice_thermal_conductivity_W_per_m_K": 0.99}, "ground_state": {"method": "r²SCAN", "program": "dft", "energy_above_hull_meV_per_atom": 0, "magnetic_order": "none"}, "run_times": {"this_property": ["r²SCAN relaxation in a fixed cell for the elastic constants, 9 runs (56 atoms, 36 k-points): from 53 s (5 steps) to 2.4 min (10 steps) on 16 vCPUs (AMD EPYC), summing to 15 min."]}}